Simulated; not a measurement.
{"formula": "Ti8In", "space_group": "I4/mmm", "property": "altermagnetism and spin splitting", "method": {"name": "r²SCAN", "program": "dft", "known_error": "Its classing of a given order agreed with a second analysis for all 137 antiferromagnets in our tests, so it is as sure as the calculated order and structure."}, "caution": "The crystal's structure or ground state is in some doubt; see the notes after the results.", "structure": {"cell": {"a": 8.929, "c": 4.011}, "sites": [["Ti", "8h", 0.3287, 0.3287, 0], ["Ti", "8i", 0.339, 0, 0], ["In", "2a", 0, 0, 0]], "relaxed_in": "r²SCAN", "starting_structure": "a calculated one from the Alexandria database"}, "values": {"is_altermagnet": false, "largest_spin_moment_within_a_sphere_μB": 0.42}, "ground_state": {"method": "r²SCAN", "program": "dft", "energy_above_hull_meV_per_atom": 34, "magnetic_order": "antiferromagnetic", "kind_of_order_is_decided_in_this_method": false}, "notes_on_the_results": {"notes": ["In the calculated order, spins are opposed in all of the Ti1–Ti1 pairs at 2.82 Å and in half at 3.06 Å. An element's sites are numbered as they come in the structure. The real crystal's pattern can be another.", "It isn't an altermagnet, since an inversion takes one spin's atoms to the other's, which makes the two spins' bands the same at every k-point. None of the orders that were searched is one.", "The remaining notes are on the crystal's structure and ground state.", "The magnetic order is undecided, since the lowest states are too close to rank with confidence. DFT often gives a metal weak moments that the real one lacks, so this one's may not be real."]}}